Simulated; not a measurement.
{"material": "amorphous As₃₅In₁₇Se₄₈", "nominal_atomic_percent": {"As": 35.0, "In": 17.0, "Se": 48.0}, "how_its_cells_were_made": "A learned potential (a NEP) cooled 6 melts of about 100 atoms (starting temperature 1200 K) at 0.7 K/ps, under 0.3 GPa, and another, PET-MAD, annealed them. VASP, in r²SCAN+rVV10 without spin, then relaxed each glass's atoms and volume at 0 K. The melts were cooled under a load, which was chosen to bring six trial glasses near their measured densities. So fast a quench leaves more disorder than a real glass has, and the composition may really crystallise or unmix.", "cells": 6, "density": {"method": "The volume that VASP's r²SCAN+rVV10 gave after the learned potential's quench.", "known_error": "It was about 4% under the measured density in 32 chalcogenide glasses and films.", "g_per_cm3": 5.0}, "thermal_conductivity": {"method": "Calculated by the harmonic theory of Allen and Feldman, in r²SCAN+rVV10 without spin, by our plane-wave PAW DFT code. That relaxed each cell's atoms again at its volume, to 0.003 eV/Å, and found its force constants by perturbation theory, at 300 eV and Γ. They were interpolated to 4×4×4 wavevectors, with the long-ranged forces of the Born charges. Those forces are left out in cell 4, and the levels there are smeared by 0.05 eV. A mode's diffusivity sums its couplings to the others by the heat flux, and we gave that sum's delta function a Gaussian's standard deviation of 0.41 to 0.42 meV, which is four spacings of the lower half of the modes. The modes have Bose–Einstein statistics, and the structure is frozen at every temperature. Anharmonicity, the long free paths of sound waves, any electrons' heat and a film's interfaces are left out.", "known_error": "It usually reads low, and it failed its check on changes. For about 35 chalcogenide glasses and films at room temperature, it gave a median of about 0.75 of the measured value, and 0.6 to 1.15 for eight in ten. Most bulk selenides read about 0.7, as did Ge₂Sb₂Te₅, the best-measured film, while one laboratory's films and two Te-rich glasses mostly read high. It followed the changes among bulk Ge–Ga–Se glasses, but among like tellurides it did worse than assuming none. Other temperatures are unchecked, and many such glasses soften or crystallise below 600 K.", "numerical_tests": "In tests on about ten chalcogenide cells, another k-point moved the value at 300 K by up to 4%, and the recommended 500 eV by about 1% at most. Leaving out the Born charges' forces lowered it by 2 to 6%. VASP's force constants, with our own sum, gave 7% more in one cell. Twice the atoms moved GeSe₂'s by −1 ± 3%.", "at_300_k_w_per_m_k": 0.168, "its_standard_error_over_the_cells": 0.006, "by_cell_at_300_k_w_per_m_k": {"1": 0.153, "2": 0.189, "3": 0.159, "4": 0.159, "5": 0.174, "6": 0.177}, "thermal_diffusivity_at_300_k_mm2_per_s": 0.118, "by_temperature_w_per_m_k": {"100 K": 0.151, "150 K": 0.161, "200 K": 0.165, "250 K": 0.167, "300 K": 0.168, "400 K": 0.169, "500 K": 0.17, "600 K": 0.17}, "notes_on_the_results": {"cautions": ["Cell 4: Its response to a field was very uneven, or off by over 10% by the program's estimate, so it was run again without the field."]}}, "minimum_thermal_conductivity": {"method": "Cahill and Pohl's formula, for comparison, with the speeds of sound from Voigt's averages of VASP's r²SCAN+rVV10 elastic constants. For those a learned potential proposed how the ions follow a strain.", "known_error": "It reads high. For about 35 chalcogenides, the value at 300 K was a median 1.3 times the measured one, and 1.1 to 2.1 for eight in ten. Such cells' Young's moduli average about 14% under the measured ones, so the speeds are probably a little low.", "longitudinal_and_transverse_speeds_km_per_s": [2.61, 1.4], "at_300_k_w_per_m_k": 0.32, "at_high_temperature_w_per_m_k": 0.33}, "thermodynamics": {"method": "Our harmonic sums over the same r²SCAN+rVV10 modes of our DFT code, at constant volume.", "known_error": "They weren't checked against measurements. They leave out anharmonicity, expansion, the glass transition and the configurational entropy.", "heat_capacity_j_per_g_k": {"100 K": 0.213, "150 K": 0.252, "200 K": 0.27, "250 K": 0.279, "300 K": 0.285, "400 K": 0.291, "500 K": 0.293, "600 K": 0.295}, "vibrational_entropy_at_300_k_j_per_k_and_mole_of_atoms": 41.2, "zero_point_energy_mev_per_atom": 25.4}, "vibrations": {"method": "Our sums over the same harmonic r²SCAN+rVV10 modes and Allen–Feldman diffusivities of our DFT code, with the cells pooled. A participation ratio is 1 where all atoms share a mode's energy equally.", "known_error": "They weren't checked against measurements. In four cells of various glasses, VASP's wavenumbers agreed within about 5 cm⁻¹ (root mean square). So small a cell describes the lowest band poorly, and overstates a localised mode's participation ratio.", "columns": ["per cent of the modes", "their mean diffusivity in mm²/s", "per cent of the conductivity at 300 K", "their mean participation ratio at Γ", "per cent of the infrared intensity at Γ, by the Born charges of cells 1, 2, 3, 5 and 6"], "by_wavenumber_per_cm": {"0 to 20": [1.7, 0.55, 8.4, 0.32, 0.3], "20 to 40": [7.8, 0.305, 21.1, 0.46, 1.7], "40 to 60": [10.9, 0.225, 21.7, 0.45, 3.0], "60 to 80": [10.9, 0.173, 16.6, 0.45, 4.9], "80 to 100": [9.4, 0.129, 10.6, 0.43, 5.2], "100 to 120": [7.5, 0.094, 6.1, 0.36, 4.9], "120 to 140": [6.0, 0.067, 3.5, 0.28, 6.9], "140 to 160": [5.7, 0.048, 2.3, 0.2, 10.2], "160 to 180": [5.9, 0.045, 2.2, 0.18, 12.1], "180 to 200": [5.9, 0.036, 1.8, 0.16, 15.1], "200 to 220": [7.2, 0.035, 2.0, 0.17, 13.1], "220 to 240": [8.8, 0.028, 2.0, 0.17, 11.4], "240 to 260": [7.9, 0.021, 1.3, 0.13, 6.6], "260 to 280": [3.9, 0.012, 0.4, 0.07, 3.8], "280 to 300": [0.4, 0.002, 0.0, 0.03, 0.8]}}, "dielectric_response": {"method": "Perturbation theory in r²SCAN+rVV10 by our DFT code, on one shifted k-point, with the ions' part from the harmonic modes at Γ. One soft mode can dominate that part in a cell, so these are medians over cells 1, 2, 3, 5 and 6.", "known_error": "These weren't checked against measurements, and defect levels in a quenched cell's gap can inflate them. In 99 chalcogenide cells the electronic constant was a median 6% above that of a method in VASP, and the static one 9%. In cells 1, 2 and 3, the program warned that the k-points may be too few for this response.", "electronic_dielectric_constant": 9.68, "static_dielectric_constant": 17.7, "mean_born_charges_e": {"As": 0.85, "In": 3.25, "Se": -1.76}}, "run_times": ["r²SCAN+rVV10 relaxation, perturbation theory with a field and Allen–Feldman sums in our DFT code, 6 runs (100 atoms): 931 to 1,084 s each on 16 vCPUs (AMD EPYC).", "r²SCAN+rVV10 relaxation, perturbation theory and Allen–Feldman sums in our DFT code (100 atoms): 935 s on 16 vCPUs (AMD EPYC)."]}